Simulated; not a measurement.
{"formula": "MnPt5Ag2", "space_group": "I4/mmm", "property": "magnetocrystalline anisotropy and orbital moments", "method": {"name": "r²SCAN with spin–orbit coupling, in the projected form, by second variation, summed by tetrahedra", "program": "dft", "known_error": "On 20 ferromagnetic metals in our tests, given their measured structures and orders, it had the measured easy direction for 16 and the anisotropy constant within a factor of two for 10, but another order can reverse its sign. r²SCAN has no unique form for spins that can tilt. On 60 random magnets with small cells, in the DFT code but with smearing, older PAW data and coarser k-meshes, the spin–orbit part in its multicollinear form, which we trust less, differed from the projected form's by a median of 21%, and had the other sign for 6. In the projected form, second variation came within 10% of self-consistent runs for 56 of the 58 of those that had both."}, "notes": ["The anisotropy field is 2K/M, the magnetic hardness is √(K/μ₀M²), and the bound on the energy product is for a coercivity as large as that field.", "With so heavy an element, second variation can be a third off a self-consistent result.", "The anisotropy is for 0 K, and includes the dipolar energy. We haven't tested the orbital moments against measurements.", "An element's sites are numbered as they come in the structure.", "The remaining notes are on the crystal's structure and ground state.", "A non-collinear magnetic order, of which none was calculated, may be lower.", "r²SCAN can give a metal moments that are too large, or that the real one lacks, and can choose the wrong order."], "caution": "The crystal's structure or ground state is in some doubt; see the notes after the results.", "values": {"anisotropy_constant_MJ_per_m3": 5.29, "anisotropy_energy_meV_per_magnetic_atom": 4.1, "easy_axis": "c", "direction_is_clear_of_the_k_point_error": true, "anisotropy_field_T": 27, "magnetic_hardness_parameter": 5.16, "bound_on_the_energy_product_kJ_per_m3": 50, "spin_magnetisation_T": 0.5, "orbital_moments_μB": {"spins along c": {"Mn": 0.024, "Pt1": 0.038, "Pt2": 0.036, "Ag": -0.002}, "spins along a": {"Mn": 0.027, "Pt1": 0.042, "Pt2": 0.051, "Ag": -0.002}}}, "structure": {"cell": {"a": 3.946, "c": 16.026}, "sites": [["Mn", "2a", 0, 0, 0], ["Pt", "2b", 0, 0, 0.5], ["Pt", "8g", 0, 0.5, 0.1187], ["Ag", "4e", 0, 0, 0.2507]], "relaxed_in": "r²SCAN", "starting_structure": "a calculated one from the Alexandria database"}, "ground_state": {"method": "r²SCAN", "program": "dft", "energy_above_hull_meV_per_atom": 52, "magnetic_order": "ferromagnetic", "kind_of_order_is_decided_in_this_method": false}, "notes_on_the_results": {"notes": ["Spin–orbit coupling is added to the collinear state by second variation. In r²SCAN the spin moments within atomic spheres are Mn 4.09, Pt1 0.36, Pt2 0.21 μB. The magnetic atoms are taken to be those of Mn.", "The easy axis is c. Spins at right angles to it, along a, cost 4.12 meV per magnetic atom more, so K = 5.29 MJ/m³, to within about 0.18 from the k-points and how they are summed.", "In meV per magnetic atom, the energy along a less that along c is made of +3.90 from spin–orbit coupling in second variation with smearing, +0.28 from removing the smearing and −0.07 from the dipolar fields between the atoms (without a sample's shape). Half the change in each element's spin–orbit energy is Mn −0.09, Pt +3.40, Ag −0.03. That splits what two elements cause together equally between them, and would add up to the first part if second order were exact.", "Orbital moments are means over a site's atoms, projected on orthogonalised (Löwdin) atomic orbitals, in second variation, and positive where parallel to the atom's spin.", "The dipolar part is summed over the spin density of the run without spin–orbit coupling. It leaves out each atom's field on itself, taking an atom to be all the points that lie nearest to it.", "In its projected form, r²SCAN sees the spin density only along the direction that is being tested, so a tilt of the spins away from that direction has no exchange field.", "The finest k-mesh has 4,096 points. The directions' energies are summed on it by tetrahedra, which have no smearing but converge more slowly with the k-mesh. The density, the spin and orbital moments and the elements' shares have a Gaussian smearing of 0.1 eV. The PAW data and the cutoff, of 627 eV, are the defaults of the DFT code.", "The remaining notes are on the crystal's structure and ground state.", "The magnetic order is undecided, since the lowest states are too close to rank with confidence."]}, "run_times": {"this_property": ["r²SCAN single point (8 atoms, 512 k-points, spin-polarised): 31 s on 4 vCPUs (Intel Xeon).", "NumPy and SciPy, dipolar sum over the spin density: 4 s on 4 vCPUs (Intel Xeon).", "r²SCAN single point with force-theorem magnetic anisotropy, continued from the converged state, 2 runs (8 atoms, 512 k-points, spin-polarised): 94 s and 4.3 min (4,096-point k-mesh for the non-self-consistent bands) on 4 vCPUs (Intel Xeon).", "Together these used 26 vCPU-minutes."]}}